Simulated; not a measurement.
{"formula": "La2TeO6", "space_group": "P321", "property": "spin–orbit splittings at the band edges", "method": {"name": "r²SCAN with spin–orbit coupling", "program": "dft", "known_error": "In our tests on 11 semiconductors with no atom heavier than tellurium, r²SCAN's split-off energies were typically 5% under the measured ones (in Carrier and Wei, arXiv:cond-mat/0403409), while its gaps are usually too narrow, and its spin splittings have had only one test against measurement (Sakano et al., arXiv:1205.3005)."}, "notes": ["The bands, and so the gap, were made self-consistent with spin–orbit coupling, with no atom moved.", "Coordinates of k are in the reciprocal axes of the conventional cell.", "The remaining notes are on the crystal's structure and ground state.", "The gap in r²SCAN is typically 20 to 30% too narrow, by our tests."], "structure": {"cell": {"a": 9.367, "c": 5.521}, "sites": [["La", "3e", 0.395, 0, 0], ["La", "3f", 0.7312, 0, 0.5], ["Te", "1a", 0, 0, 0], ["Te", "2d", "1/3", "2/3", 0.5144], ["O", "6g", 0.0608, 0.1883, 0.2065], ["O", "6g", 0.1409, 0.591, 0.3116], ["O", "6g", 0.2366, 0.473, 0.721]], "relaxed_in": "r²SCAN", "starting_structure": "a guess, made by putting other elements into another crystal's structure, and relaxing or resizing it with learned potentials"}, "values": {"r²SCAN_gap_without_the_coupling_eV": 3.58, "r²SCAN_gap_with_the_coupling_eV": 3.58, "valence_top_at": "near k = (0.04, 0, 0)", "conduction_bottom_at": "Γ", "valence_spin_splitting_meV": 6, "valence_spin_splitting_coefficient_α_eV_Å": 0.09, "conduction_spin_splitting_meV": 0, "conduction_spin_splitting_coefficient_α_eV_Å": "under 0.05"}, "measured": ["Measured on La2TeO6 (P212121): band gap 4.3 eV (powder, diffuse reflectance).", "Measured on La2TeO6 (P212121): optical gap 4.3 eV (roughly, at an unstated temperature, from a diffuse-reflectance Tauc plot, on a powder)."], "ground_state": {"method": "r²SCAN", "program": "dft", "energy_above_hull_meV_per_atom": 29, "magnetic_order": "none"}, "notes_on_the_results": {"notes": ["Without the coupling, neither edge is a threefold level that lies clear of the other bands, so no split-off energy is given.", "Spins at the valence edge: the band's two branches lie 5.9 meV apart. The edge lies 0.032 Å⁻¹ from Γ, where time reversal makes them meet, and 1.4 meV higher than the band there. Near Γ they part by 2αk, with a linear coefficient α of 0.09 eV Å across [0 0 1] and 0.05 along it. The spins point towards the point or away from it, in a radial pattern, one way where k lies along [0 0 1] and the other way where it lies across that. Their component along any one axis makes up at most 44% of their squared length, with each direction of k weighted by its splitting squared. Rashba's pattern makes up 0% of the spins' squared length, with the same weights.", "Spins at the conduction edge: the band's two branches lie within 1 meV of each other. Near Γ they have no splitting that is linear in k, or one with a coefficient under 0.05 eV Å.", "The remaining notes are on the crystal's structure and ground state.", "The crystal lies 29 meV per atom above another structure of this formula, one from the Materials Project in space group P2_12_12_1."]}, "run_times": {"this_property": ["r²SCAN+SOC single point with band energies (27 atoms, 36 k-points, with a search for the band edges over many further k-points): 96 s on 16 vCPUs (AMD EPYC)."]}}